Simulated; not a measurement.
{"formula": "CaCePt2As2", "space_group": "P-3m1", "property": "relaxed structure and formation energy", "method": {"name": "r²SCAN", "program": "our DFT code", "known_error": "On compounds other than oxides and halides in our tests, it missed measured formation enthalpies by 0.06 eV per atom and volumes by 1.6% on average. Its competing phases and elements may have used any of our builds. Put on one zero, their energies agreed within 0.13 meV per atom in nine of ten, but about one magnetic run in fifty ended in another state."}, "notes": ["A learned potential took the relaxation's first steps, and DFT finished it. No distortion of lower symmetry was looked for, except any that an order of spins or orbitals brings, so the crystal may be unstable against one.", "The values with spin–orbit coupling rest on a further run, with no atom moved and the spins started along c. All the others leave it out. In our tests on six compounds, our DFT code and VASP differed by 0.01 eV per atom on average in the coupling's effect on the formation energy.", "The hull is built from a list of measured and predicted phases of these elements, in the same method. Most of those were relaxed by a learned potential and then loosely by DFT, which in a few left the potential's cell as it was.", "In our tests the cohesive energies of 22 transition metals missed by 0.4 eV per atom on average, and a compound carries its elements' errors in proportion.", "The states at the Fermi level are averaged over about 0.1 eV.", "Our list of phases has no other structure of this formula, so none was compared.", "r²SCAN leaves the 4f electron of trivalent Ce at the Fermi level, which can make an insulator a metal. A partly filled 4f shell has several states in r²SCAN, and a calculation can end in one that is up to 0.1 eV per atom above the lowest.", "r²SCAN can give a metal moments that are too large, or that the real one lacks, and can choose the wrong order.", "The moment on Ce is the spin alone, without the orbital moment, which opposes the spin and is usually larger."], "caution": "Some of these results are doubtful; see the notes after them.", "values": {"formation_energy_eV_per_atom": -1.282, "energy_above_hull_meV_per_atom": 0, "cohesive_energy_eV_per_atom": 5.14, "band_gap_eV": 0.0, "states_at_fermi_level_per_eV_per_atom": 0.74, "unenhanced_sommerfeld_coefficient_mJ_per_K2_per_mol_of_atoms": 1.75, "density_g_per_cm3": 9.26, "volume_Å3_per_atom": 21.52, "magnetic_order": "ferromagnetic", "kind_of_order_is_decided_in_this_method": false, "net_moment_μB_per_formula_unit": 0.79, "formation_energy_with_spin_orbit_eV_per_atom": -1.26, "band_gap_with_spin_orbit_eV": 0.0, "states_at_fermi_level_with_spin_orbit_per_eV_per_atom": 0.83, "dimensions_of_bonding": 3, "is_polar": false, "nearest_neighbours_Å": {"Pt–As": 2.47, "Ce–Pt": 3.18, "Ca–As": 3.2}, "neighbours": {"Ca": "6 As at 3.20 Å [CaAs₆ octahedron, angles 84 to 96°]", "Ce": "6 Pt at 3.18 Å and 6 As at 3.20 Å [CeAs₆ octahedron, angles 84 to 96°]", "Pt": "3 As at 2.47 Å and 3 Ce at 3.18 Å [PtAs₃ trigonal plane]", "As": "3 Pt at 2.47 Å, 3 Ca at 3.20 Å and 3 Ce at 3.20 Å"}, "shortest_distances_of_other_pairs_Å": {"Ca–Pt": 3.22}, "lowest_mixture_of_other_formulas": [{"formula": "CaPtAs", "space_group": "I4_1md", "share_of_atoms": 0.5, "formation_energy_eV_per_atom": -1.153, "structure_is_from": "Alexandria"}, {"formula": "CePtAs", "space_group": "P6_3/mmc", "share_of_atoms": 0.5, "formation_energy_eV_per_atom": -1.407, "structure_is_by_analogy": true}], "energy_above_that_mixture_meV_per_atom": -2}, "structure": {"cell": {"a": 4.284, "c": 8.125}, "sites": [["Ca", "1a", 0, 0, 0], ["Ce", "1b", 0, 0, 0.5], ["Pt", "2d", "1/3", "2/3", 0.2534], ["As", "2d", "1/3", "2/3", 0.7507]], "relaxed_in": "r²SCAN", "before_relaxation": {"source": "a calculated one from the Alexandria database", "space_group": "P-3m1", "cell": {"a": 4.328, "c": 7.954}, "sites": [["Ca", "1a", 0, 0, 0], ["Ce", "1b", 0, 0, 0.5], ["Pt", "2d", "1/3", "2/3", 0.2511], ["As", "2d", "1/3", "2/3", 0.7389]]}}, "notes_on_the_results": {"notes": ["Through its 6 As, Ca shares faces with 2 Ce, edges with 6 Ca and 6 Pt, and corners with 12 Ce and 6 Pt. Through its 6 As, Ce shares faces with 2 Ca, edges with 6 Ce and 6 Pt, and corners with 12 Ca and 6 Pt. Through its 3 As, Pt shares edges with 3 Ca and 3 Ce, and corners with 3 Ca, 3 Ce and 6 Pt (Pt–As–Pt 120°).", "The formation energy is relative to fcc Ca, fcc Ce, fcc Pt and black As (not its usual form).", "The relaxed crystal is itself among the listed phases, one from Alexandria.", "The magnetic order is undecided, since the lowest states are too close to rank with confidence."]}, "run_times": {"relaxation_and_ground_state": ["The learned potential PET-MAD, first guess at the structure, which DFT may not use (6 atoms): 14 s on 4 vCPUs (AMD EPYC).", "Our DFT code, r²SCAN single point, 7 runs: from 7 s (6 atoms, 81 k-points, spin-polarised) to 31 s (6 atoms, 882 k-points, spin-polarised) on 4 vCPUs (Intel Xeon), summing to 1.9 min.", "Our DFT code, r²SCAN single point, 4 runs (spin-polarised): from 13 s (12 atoms, 441 k-points) to 58 s (24 atoms, 96 k-points, light settings) on 16 vCPUs (Intel Xeon), summing to 2.0 min.", "Our DFT code, r²SCAN relaxation, 3 runs (spin-polarised): from 9 s (6 atoms, 375 k-points, 5 steps) to 30 s (12 atoms, 441 k-points, 4 steps) on 16 vCPUs (Intel Xeon), summing to 62 s.", "Our DFT code, r²SCAN single point with band energies (6 atoms, 882 k-points, bands at 208 k-points, spin-polarised): 17 s on 16 vCPUs (Intel Xeon).", "Our DFT code, r²SCAN single point with density of states (6 atoms, 196 k-points, 1,568-point k-mesh for the density of states, spin-polarised): 11 s on 16 vCPUs (Intel Xeon).", "Our DFT code, r²SCAN+SOC single point with density of states (6 atoms, 196 k-points, 1,568-point k-mesh for the density of states): 63 s on 16 vCPUs (Intel Xeon).", "Together these used 81 vCPU-minutes."]}}